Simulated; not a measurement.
{"formula": "Fe3O(TeO3)3Cl", "space_group": "P2_1/c", "property": "orbital make-up of the electronic states", "method": {"name": "r²SCAN+U (U = 2.5 eV on Fe), with Löwdin's projections of the states", "program": "our DFT code", "known_error": "In our tests on eleven compounds of Cr to Ni, VASP's U, which acts on other orbitals than our DFT code's, gave the d states 1 to 9 points more of the valence edge, in one made the lowest empty state another band's, and moved the d states' centre up by up to 0.4 eV and the anion's p down by up to 0.6 in the five where those were compared, while another choice of orbitals often changes a share by 10 to 60% of itself."}, "notes": ["Our DFT code projects the states on free atoms' orbitals, made orthogonal by Löwdin's method, and our own script averages over energy, so counts and shares are approximate.", "A shell's centre is the mean energy of the middle 80% of its filled states, over all its element's atoms, and its marks are the means around their 10% and 90% points. Its count includes its share of the bonds, so a formally empty shell has one too.", "What a shell has below the lowest energy that is counted, as in the 2s bands of N, O and F, is left out, so its count can be short.", "Energies are from the valence-band top, and states are counted down to −12 eV, or −17 for Te 5s. A shell may have gaps between its marks, so its centre is a mean and needn't be a level. Weight in a distant band can pull a mark far out, and the centre too.", "The U lowers the filled states of the shell that it acts on and raises the empty ones, so these figures depend on its size.", "The shares of the highest filled and the lowest empty state are means over any states that are degenerate with them. Those within 0.3 eV can differ, since a flatter band nearby can outweigh that state.", "The rest of the states lies in shells that aren't named, such as most elements' outer s, or in no orbital, as between the atoms. Most metals' empty p shells aren't projected on, so their neighbours' counts and shares take in part of that weight.", "These states are calculated without spin–orbit coupling, which would split Te 5p.", "The remaining notes are on the crystal's structure and ground state.", "In our tests on oxides, the gap in r²SCAN with a U missed measured ones by 0.5 eV on average, and was about as often too wide as too narrow.", "r²SCAN+U can choose the wrong magnetic order, or give one to a crystal that really has none."], "structure": {"cell": {"a": 4.934, "b": 16.276, "c": 13.021, "beta": 109.78}, "sites": [["Fe", "4e", 0.1345, 0.065, 0.0938], ["Fe", "4e", 0.2072, 0.2376, 0.72], ["Fe", "4e", 0.3594, 0.0523, 0.8972], ["Te", "4e", 0.169, 0.6194, 0.2153], ["Te", "4e", 0.3677, 0.5851, 0.8003], ["Te", "4e", 0.434, 0.2468, 0.9966], ["Cl", "4e", 0.4252, 0.5884, 0.0521], ["O", "4e", 0.0106, 0.651, 0.3306], ["O", "4e", 0.0579, 0.5275, 0.6938], ["O", "4e", 0.1395, 0.6696, 0.8175], ["O", "4e", 0.15, 0.233, 0.3595], ["O", "4e", 0.2376, 0.2013, 0.5781], ["O", "4e", 0.249, 0.5269, 0.5021], ["O", "4e", 0.2682, 0.1368, 0.9952], ["O", "4e", 0.437, 0.7019, 0.2547], ["O", "4e", 0.4502, 0.5408, 0.309], ["O", "4e", 0.4625, 0.1345, 0.8003]], "relaxed_in": "r²SCAN+U (U = 2.5 eV on Fe)", "starting_structure": "a calculated one from the Materials Project"}, "values": {"filled_shells": {"Fe 3d": {"electrons_per_atom": 5.6, "centre_eV": -5.88, "lower_mark_eV": -7.2, "upper_mark_eV": -2.0}, "Te 5s": {"electrons_per_atom": 1.4, "centre_eV": -8.14, "lower_mark_eV": -10.4, "upper_mark_eV": -0.8}, "Te 5p": {"electrons_per_atom": 1.9, "centre_eV": -4.32, "lower_mark_eV": -6.5, "upper_mark_eV": -1.2}, "Cl 3p": {"electrons_per_atom": 5.6, "centre_eV": -1.24, "lower_mark_eV": -3.5, "upper_mark_eV": -0.2}, "O 2p": {"electrons_per_atom": 5.1, "centre_eV": -2.92, "lower_mark_eV": -6.4, "upper_mark_eV": -0.8}}, "shares_within_0.3_eV_of_the_valence_band_top_percent": {"O 2p": 46, "Cl 3p": 30, "Te 5s": 8, "Te 5p": 7, "Fe 3d": 7, "the rest": 2}, "shares_within_0.3_eV_of_the_conduction_band_bottom_percent": {"Fe 3d": 89, "O 2p": 6, "Te 5p": 3, "the rest": 2}, "shares_of_the_highest_filled_state_percent": {"Cl 3p": 39, "O 2p": 35, "Te 5s": 10, "Te 5p": 8, "Fe 3d": 6, "the rest": 2}, "shares_of_the_lowest_empty_state_percent": {"Fe 3d": 90, "O 2p": 5, "Te 5p": 3, "the rest": 2}}, "ground_state": {"method": "r²SCAN+U", "program": "our DFT code", "energy_above_hull_meV_per_atom": 1, "magnetic_order": "antiferromagnetic"}, "run_times": {"this_property": ["Our DFT code, r²SCAN+U single point with density of states (68 atoms, 45 k-points, 220-point k-mesh for the density of states, spin-polarised): 58 min on 16 vCPUs (Intel Xeon)."]}}